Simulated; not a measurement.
{"formula": "TbCrTeO6", "space_group": "P-31c", "property": "phonon spectrum", "method": {"name": "harmonic phonons by finite displacements in r²SCAN+U", "program": "Our DFT code for the forces and phonopy 4.13 for the interpolation, with our own scripts for the force constants and sums", "known_error": "In our tests of r²SCAN on magnetic insulators, mostly with a U, the highest optical frequency at Γ, without any longitudinal shift, was typically 1% from the measured one and at worst 35% (17 crystals), and the entropy, which lacks the spins' part, up to 22% too low (4)."}, "notes": ["The force constants are from frozen waves at 6 distinct wavevectors, on a superlattice that is at least 10 Å across.", "Its magnetic state has less symmetry than its space group, as has any distortion that comes with it, which can split modes, and where it makes two kinds of one named point, the softer is listed.", "The LO–TO splitting is from Born charges and ε∞ found by perturbation theory in our DFT code with PBEsol+U, on the crystal as relaxed in PBEsol+U, with a U of 2.8 eV on Cr, so the longitudinal modes and the highest frequency are less sure than the rest.", "The sums over the modes are given whether or not the crystal survives to each temperature, and leave out anharmonicity, thermal expansion and the spins' part.", "The sums also lack the part of the 4f electrons that are held in the core.", "An instability between the calculated wavevectors could be missed, as could a weak one to a uniform strain.", "The Debye temperature is that of a Debye spectrum with the same mean frequency, and can lie far from the usual one, which rests on the sound waves.", "The dispersion's lines are in the reciprocal axes of the conventional cell, and run from Γ up to the wave that doubles the primitive cell. A point with * is interpolated, which is least sure for the lowest branches, and can make a real mode imaginary. At ζ = 0 the longitudinal modes have their shift for that direction. The moments make some equivalent directions unlike. Each line is only one of those, and its indices don't say which.", "Our tests of these vibrations against measurement had no crystal with a partly filled 4f shell in the core.", "The values leave out spin–orbit coupling.", "The remaining notes are on the crystal's structure and ground state.", "Tb is calculated as trivalent, with its 4f electrons held in the core, so their moment and levels are left out. Its PAW file is pslibrary's, regenerated with an added f projector that was set by agreement with VASP.", "Tb's filled 4f level can really lie above the anions' bands, and narrow the gap greatly.", "In our tests on oxides, the gap in r²SCAN with a U missed measured ones by 0.5 eV on average, and was about as often too wide as too narrow.", "The ground state's values with spin–orbit coupling are our DFT code's without it, plus the changes that VASP finds in r²SCAN+U, since our DFT code can't add it with our PAW files that hold 4f electrons in the core.", "r²SCAN+U can choose the wrong magnetic order, or give one to a crystal that really has none."], "caution": "The crystal's structure or ground state is in some doubt; see the notes after the results.", "structure": {"cell": {"a": 5.125, "c": 9.782}, "sites": [["Tb", "2b", 0, 0, 0], ["Cr", "2c", "1/3", "2/3", 0.25], ["Te", "2d", "2/3", "1/3", 0.25], ["O", "12i", 0.009, 0.3665, 0.6407]], "relaxed_in": "r²SCAN+U (U = 1 eV on Cr)", "starting_structure": "a calculated one from the Materials Project"}, "values": {"has_imaginary_modes": false, "highest_frequency_cm-1": 745, "optical_frequencies_at_gamma_cm-1": [106, 106, 109, 109, 141, 141, 144, 145, 178, 215, 217, 223, 223, 262, 262, 288, 325, 332, 333, 346, 350, 350, 376, 376, 379, 384, 384, 472, 472, 486, 487, 501, 502, 510, 510, 528, 549, 581, 581, 588, 593, 609, 609, 610, 664, 665, 681, 682, 714, 720, 744], "frequencies_at_zone_boundary_cm-1": {"M": [53, 84, 98, 107, 113, 115, 120, 125, 149, 149, 172, 185, 203, 211, 253, 256, 264, 267, 301, 302, 310, 311, 313, 328, 328, 331, 382, 388, 390, 399, 488, 494, 496, 496, 503, 511, 518, 525, 528, 535, 595, 602, 618, 622, 625, 627, 642, 644, 664, 664, 706, 709, 721, 727], "A": [61, 61, 61, 61, 90, 90, 133, 133, 133, 133, 189, 189, 221, 221, 242, 242, 242, 242, 305, 305, 342, 342, 342, 342, 368, 368, 380, 380, 380, 380, 478, 478, 478, 478, 507, 507, 507, 507, 551, 551, 591, 591, 594, 594, 594, 594, 674, 674, 674, 674, 717, 717, 743, 743], "L": [85, 85, 97, 97, 109, 109, 120, 120, 150, 150, 177, 177, 206, 206, 250, 250, 272, 272, 305, 305, 307, 307, 318, 318, 331, 331, 385, 385, 395, 395, 492, 492, 496, 496, 507, 507, 522, 522, 532, 532, 602, 602, 616, 616, 628, 628, 633, 633, 672, 672, 707, 707, 723, 723]}, "dispersion_cm-1": {"(ζ, 0, 0)": {"ζ = 0": [0, 0, 0, 106, 106, 109, 109, 141, 144, 145, 164, 178, 215, 217, 223, 224, 262, 262, 288, 325, 333, 346, 350, 350, 350, 376, 377, 379, 383, 384, 472, 486, 487, 494, 502, 510, 510, 528, 549, 561, 581, 588, 593, 609, 609, 610, 623, 665, 681, 682, 714, 719, 720, 744], "ζ = 1/4*": [55, 73, 80, 105, 111, 115, 126, 130, 139, 149, 162, 181, 197, 204, 234, 241, 260, 262, 292, 315, 324, 333, 340, 342, 343, 352, 380, 381, 386, 390, 481, 490, 491, 497, 502, 507, 519, 524, 537, 547, 595, 599, 609, 611, 612, 616, 632, 654, 674, 676, 710, 713, 725, 730], "ζ = 1/2": [53, 84, 98, 107, 113, 115, 120, 125, 149, 149, 172, 185, 203, 211, 253, 256, 264, 267, 301, 302, 310, 311, 313, 328, 328, 331, 382, 388, 390, 399, 488, 494, 496, 496, 503, 511, 518, 525, 528, 535, 595, 602, 618, 622, 625, 627, 642, 644, 664, 664, 706, 709, 721, 727]}, "(ζ, ζ, 0)": {"ζ = 0": [0, 0, 0, 106, 106, 109, 109, 141, 144, 145, 164, 178, 215, 217, 223, 224, 262, 262, 288, 325, 333, 346, 350, 350, 350, 376, 377, 379, 383, 384, 472, 486, 487, 494, 502, 510, 510, 528, 549, 561, 581, 588, 593, 609, 609, 610, 623, 665, 681, 682, 714, 719, 720, 744], "ζ = 1/3*": [90, 90, 101, 101, 115, 128, 132, 132, 151, 156, 156, 160, 222, 222, 225, 235, 274, 274, 284, 285, 315, 315, 339, 342, 343, 348, 359, 359, 393, 401, 488, 490, 490, 492, 511, 514, 514, 521, 533, 534, 609, 616, 617, 619, 619, 626, 631, 631, 671, 671, 708, 708, 721, 722], "ζ = 1/2": [53, 84, 98, 107, 113, 115, 120, 125, 149, 149, 172, 185, 203, 211, 253, 256, 264, 267, 301, 302, 310, 311, 313, 328, 328, 331, 382, 388, 390, 399, 488, 494, 496, 496, 503, 511, 518, 525, 528, 535, 595, 602, 618, 622, 625, 627, 642, 644, 664, 664, 706, 709, 721, 727]}, "(0, 0, ζ)": {"ζ = 0": [0, 0, 0, 106, 106, 109, 109, 141, 141, 145, 178, 183, 215, 223, 223, 224, 262, 262, 302, 325, 332, 333, 346, 350, 350, 376, 377, 379, 383, 384, 472, 472, 486, 487, 501, 502, 510, 510, 549, 553, 581, 581, 588, 593, 609, 609, 664, 665, 681, 682, 714, 720, 731, 744], "ζ = 1/4*": [31, 31, 47, 86, 86, 123, 123, 126, 139, 139, 185, 186, 217, 223, 228, 228, 256, 256, 302, 315, 336, 336, 348, 348, 356, 376, 378, 378, 383, 383, 473, 473, 483, 483, 503, 504, 509, 510, 549, 552, 585, 585, 589, 592, 604, 604, 668, 668, 679, 680, 715, 719, 736, 745], "ζ = 1/2": [61, 61, 61, 61, 90, 90, 133, 133, 133, 133, 189, 189, 221, 221, 242, 242, 242, 242, 305, 305, 342, 342, 342, 342, 368, 368, 380, 380, 380, 380, 478, 478, 478, 478, 507, 507, 507, 507, 551, 551, 591, 591, 594, 594, 594, 594, 674, 674, 674, 674, 717, 717, 743, 743]}}, "density_of_states": {"bin_width_cm-1": 40, "percent_of_modes": [0, 3, 8, 8, 5, 4, 6, 6, 8, 7, 0, 0, 12, 6, 3, 10, 6, 5, 3]}, "mean_frequency_cm-1": 394, "mean_frequency_by_element_cm-1": {"Tb": 124, "Cr": 332, "Te": 263, "O": 471}, "debye_temperature_of_the_mean_frequency_K": 756, "widest_gap_cm-1": 67, "branch_groups": [{"branches": 30, "range_cm-1": [0, 405], "kinetic_energy_percent": {"O": 48, "Tb": 20, "Te": 17, "Cr": 15}}, {"branches": 10, "range_cm-1": [472, 561], "kinetic_energy_percent": {"O": 87, "Cr": 11}}, {"branches": 10, "range_cm-1": [581, 682], "kinetic_energy_percent": {"O": 93}}, {"branches": 4, "range_cm-1": [692, 745], "kinetic_energy_percent": {"O": 94}}], "zero_point_energy_meV_per_atom": 73.3, "vibrational_free_energy_meV_per_atom": {"50 K": 73, "100 K": 72, "200 K": 64, "298 K": 49, "600 K": -30, "1000 K": -189}, "vibrational_entropy_J_per_K_mol_atoms": {"50 K": 1.1, "100 K": 4.1, "200 K": 11.0, "298 K": 17.4, "600 K": 32.0, "1000 K": 44.0}, "isochoric_heat_capacity_J_per_K_mol_atoms": {"50 K": 2.5, "100 K": 6.7, "200 K": 13.8, "298 K": 18.1, "600 K": 22.8, "1000 K": 24.1}, "isochoric_specific_heat_at_298_K_J_per_g_K": 0.376, "mean_on_site_force_constant_N_per_m": {"Tb": 181, "Cr": 401, "Te": 753, "O": 238}, "rms_displacement_along_one_axis_at_298_K_Å": {"Tb": 0.067, "Cr": 0.059, "Te": 0.054, "O": 0.076}, "rms_displacement_along_one_axis_at_0_K_Å": {"Tb": 0.031, "Cr": 0.036, "Te": 0.028, "O": 0.053}, "rms_displacement_by_axis_at_298_K_Å": {"Tb": {"c": 0.06, "perpendicular to c": 0.071}, "Cr": {"c": 0.068, "perpendicular to c": 0.054}, "Te": {"c": 0.059, "perpendicular to c": 0.051}, "O": {"c": 0.079, "perpendicular to c": 0.074}}}, "ground_state": {"method": "r²SCAN+U", "program": "our DFT code", "energy_above_hull_meV_per_atom": 0, "magnetic_order_without_4f_moments": "antiferromagnetic"}, "notes_on_the_results": {"notes": ["The optical frequencies at Γ are without the shift of the longitudinal modes, which takes none above the highest.", "The zone's boundary is listed only where a wave doubles the cell. The softest mode there has 64% of its kinetic energy on Tb, 19% on Te and 11% on O, and moves the atoms mostly perpendicular to c. Tb moves furthest.", "The forces are those of its calculated antiferromagnetic order at 0 K.", "The remaining notes are on the crystal's structure and ground state.", "Learned potentials relaxed some other structures of this formula and put them higher, and DFT didn't calculate them, so one may still be lower."]}, "run_times": {"this_property": ["Our DFT code, r²SCAN+U single point, 134 runs (spin-polarised): from 23 s (36 atoms, 32 k-points) to 1.9 min (72 atoms, 16 k-points) on 16 vCPUs (AMD EPYC), summing to 2.2 h.", "Our DFT code, PBEsol+U single point (36 atoms, 24 k-points, spin-polarised): 56 s on 4 vCPUs (AMD EPYC).", "Our DFT code, PBEsol+U single point (36 atoms, 90 k-points, spin-polarised): 47 s on 16 vCPUs (AMD EPYC).", "Our DFT code, PBEsol+U relaxation (36 atoms, 24 k-points, spin-polarised, 5 steps): 78 s on 16 vCPUs (AMD EPYC).", "Our DFT code, PBEsol+U single point with band energies, 2 runs (36 atoms, 90 k-points, spin-polarised): 36 s (bands at 47 k-points) and 43 s (bands at 10 k-points) on 16 vCPUs (AMD EPYC).", "Our DFT code, PBEsol+U DFPT permittivity and Born charges with their ground state (36 atoms, 45 k-points, 96-point k-mesh for the field's response in a reduced basis, spin-polarised): 11 min on 16 vCPUs (AMD EPYC).", "phonopy, phonon spectrum and thermal properties from given force constants (18 atoms): 8 s on 4 vCPUs (AMD EPYC).", "phonopy, phonon density of states from given force constants (18 atoms): 5 s on 4 vCPUs (AMD EPYC).", "phonopy, phonon dispersion from given force constants (18 atoms): 3 s on 4 vCPUs (AMD EPYC).", "Together these used 39 vCPU-hours."]}}